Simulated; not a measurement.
{"formula": "CdGa4Sb4Se", "space_group": "R3m", "property": "point defect", "of": {"defect": "O on Sb's site", "site": ["Sb", "3a", 0, 0, 0.9478]}, "method": {"name": "r²SCAN+rVV10 supercell at one k-point, searched from several starting structures in PBEsol, corrected for its size, and set against HSE06's band edges", "program": "VASP 6.6.1, with our DFT code for the band edges and the permittivity, and pydefect 0.10.1 for the correction"}, "notes": ["O₂ is taken as no richer than at 1000 K and 1 bar, and all else is at 0 K.", "Only the nearest neighbours are listed, so longer bonds may be left out.", "The remaining notes are on the crystal's structure and ground state.", "The ground state's two gaps alone don't show whether spin–orbit coupling has inverted the bands.", "With spin–orbit coupling a gap in r²SCAN+rVV10 is usually too narrow, unless the bands are inverted, so it needn't be nearer the real one than the gap without."], "caution": "Some of these results are doubtful; see the notes after them.", "structure": {"cell": {"a": 4.312, "c": 53.007}, "sites": [["Cd", "3a", 0, 0, 0], ["Ga", "3a", 0, 0, 0.1981], ["Ga", "3a", 0, 0, 0.3986], ["Ga", "3a", 0, 0, 0.5979], ["Ga", "3a", 0, 0, 0.7982], ["Sb", "3a", 0, 0, 0.1481], ["Sb", "3a", 0, 0, 0.5479], ["Sb", "3a", 0, 0, 0.7481], ["Sb", "3a", 0, 0, 0.9478], ["Se", "3a", 0, 0, 0.3526]], "relaxed_in": "r²SCAN+rVV10", "starting_structure": "a calculated one, made by putting other elements into a structure from the Materials Project or the Crystallography Open Database and relaxing it with the learned potential PET-OMat"}, "values": {"host_band_gap_eV": 0.8, "stable_charges": [1, -1], "transition_levels": [{"charges": "+1/-1", "above_valence_band_eV": 0.41, "below_conduction_band_eV": 0.39}], "formation_energy_with_fermi_level_at_valence_band_top_eV": {"+1": 2.39, "0": 2.93, "-1": 3.2}, "formation_energy_with_fermi_level_in_mid_gap_eV": 2.78, "growth_for_these_energies": {"favours_the_defect": "most", "chemical_potentials_from_elements_at_0_K_eV": {"O": -3.55, "Sb": -0.37}, "in_equilibrium_with": ["the phases into which the crystal would decompose, in its place", "solid GaSb from the Materials Project", "solid GaO from our own calculations"]}, "capture_of_a_carrier": {"charge_before": 0, "captures": "electron", "zero_phonon_line_eV": 0.53, "relaxation_energy_eV": 0.37, "mean_phonon_energy_meV": 9, "huang_rhys_factor": 41.1, "classical_barrier_to_nonradiative_capture_eV": 0.02, "emission_peak_if_radiative_eV": null, "emission_width_at_300_K_eV": null}}, "ground_state": {"method": "r²SCAN+rVV10", "program": "our DFT code", "energy_above_hull_meV_per_atom": 7, "magnetic_order": "none"}, "notes_on_the_results": {"notes": ["Charges from +1 to −1 were calculated, in a supercell of 70 atoms whose images lie 11.4 Å apart. There, at one mean-value k-point, away from Γ, VASP relaxed 13 defect structures with PBEsol, and then, with r²SCAN+rVV10, the best at each charge that the defect held. A relaxation stops, often at its first step in the second functional, once it is predicted to gain under 4 meV more in the first or 8 meV in the second, and that gain is counted. One that runs out of steps may have up to 50 meV left. The size correction (after Kumagai and Oba) uses a static permittivity of 13.3, from our DFT code's perturbation theory with r²SCAN. That functional gives this crystal a direct gap of only 0.47 eV, so the permittivity is a rough one, from a coarse k-mesh that avoids the points of high symmetry. Of three sites it is on the one that is lowest at a charge of +1, by 0.36 and 0.38 eV in PBEsol. Its other charges were started only there, and on another site its levels may differ. Of the four sites that Sb has, only three were calculated.", "Aligned by the mean electrostatic potential, HSE06's valence-band top lies 0.13 eV below r²SCAN+rVV10's, and its conduction-band bottom 0.22 eV above r²SCAN+rVV10's, whose gap is 0.44 eV with the supercell's settings. These values leave out spin–orbit coupling, which narrows the ground state's gap by 0.21 eV. Unless it is said below, a deep level stays put while those edges move, so its depth changes by that edge's shift.", "The level (+1/−1) takes more than one electron at once (negative U), and there the charge 0 lies 0.14 eV higher.", "At a charge of +1, it has 3 Ga at 2.01 to 2.04 Å, where Sb had 3 Ga at 2.64 Å and 1 Cd at 2.77 Å (of which 1 Cd is now 4.11 Å away), and lies 0.6 Å off the site, and one Cd atom has moved 0.7 Å away from the defect's site. At a charge of −1, it has 3 Ga at 1.94 to 2.30 Å and 1 Cd at 2.88 Å, where Sb had 3 Ga at 2.64 Å and 1 Cd at 2.77 Å, and lies 0.8 Å off the site, and one Ga atom has moved 0.9 Å towards the defect's site.", "These energies put the crystal 7 meV per atom above its competing phases of other formulas, which is within the functional's error, so it is taken as level with them, which narrows the chemical potentials' range or fixes them.", "At a charge of 0 the defect can capture an electron from the conduction-band bottom, which frees 0.53 eV. The atoms then move, by 10.6 amu^½ Å in mass-weighted distance, and give 0.37 eV to phonons, so the emission peaks at 0.15 eV. By the forces that set off that motion, the phonons' mean energy is 9 meV, and so the Huang–Rhys factor is 41. That makes the band 0.14 eV wide at half its height in the cold, and 0.33 eV at 300 K. The two states' parabolas cross 0.02 eV up, which is the classical barrier to capture without light. Any error in HSE06's gap passes into these energies. This capture is at the level (0/−1), 0.27 eV above the valence-band top and 0.53 eV below the conduction-band bottom. That isn't among the levels above, since the state at a charge of 0 misses being stable by 0.14 eV where it comes nearest. In that state, with one unpaired electron, it has 3 Ga at 2.05 to 2.13 Å and 1 Cd at 2.67 Å, where Sb had 3 Ga at 2.64 Å and 1 Cd at 2.77 Å, and lies 0.3 Å off the site. Stiff modes rule the phonons' mean energy, so the Huang–Rhys factor is a lower bound. By these energies so much of what the capture frees goes to phonons that it would hardly give light, so its peak and width are only for information. In our tests in GaN, this method's emission peaks were 0.15 to 0.9 eV too low.", "These further numbers aren't settled. At a charge of 0 the search for a trapped electron found one that is bound by 0.08 eV, but only 12% of it lies on its leading atom. The distortion that traps the electron costs 0.15 eV, so that its light would peak at 0.57 eV.", "The remaining notes are on the crystal's structure and ground state.", "In r²SCAN+rVV10, a gap as narrow as this crystal's is often half the real one, or less."], "on_the_method": {"known_error": "Twenty donors' levels were 0.15 eV from measured ones on average, but the seven deeper than 0.1 eV were 0.4 off and the worst 1.4; formation energies were 0.5 eV off for Schottky and Frenkel pairs, nearly all in halides, and a like calculation of neutral oxygen vacancies was 0.8 eV off."}}, "run_times": {"this_property": ["Our DFT code, r²SCAN single point, 2 runs (10 atoms): 5 s (49 k-points) and 10 s (169 k-points) on 4 vCPUs (AMD EPYC 9R45).", "Our DFT code, r²SCAN single point with band energies, 2 runs (10 atoms, 100 k-points): 11 s (bands at 20 k-points) and 19 s (bands at 55 k-points) on 4 vCPUs.", "Our DFT code, HSE06 single point with band energies (10 atoms, 64 k-points, bands at 3 k-points): 2.7 min on 16 vCPUs (AMD EPYC).", "Our DFT code, r²SCAN single point with band energies (10 atoms, 100 k-points, bands at 4 k-points): 11 s on 4 vCPUs (AMD EPYC).", "Our DFT code, r²SCAN DFPT permittivity and Born charges with their ground state (10 atoms, 25 k-points): 5.5 min on 4 vCPUs (AMD EPYC).", "Our DFT code, r²SCAN DFPT Γ-point phonons with their ground state (10 atoms, 25 k-points): 6.0 min on 16 vCPUs (AMD EPYC).", "pydefect, finite-size charge corrections, 17 runs: 2 to 4 s each on 4 vCPUs, summing to 49 s.", "Its runs, timed or not, include those on the perfect crystal, and any on an element, but not those behind its hull of competing phases."]}}